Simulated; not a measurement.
{"material": "amorphous Hf₈₅Zr₁₅ oxide", "nominal_atomic_percent": {"Hf": 28.33, "O": 66.67, "Zr": 5.0}, "how_its_cells_were_made": "The learned potential PET-MAD-S 1.6 cooled 6 melts of about 99 atoms (starting temperature 4200 to 4400 K) at 93 to 97 K/ps, with its pressure corrected to DFT's, to 45% of their starting temperature, and then to 300 K in a few ps. VASP, in r²SCAN+rVV10 without spin, then relaxed each glass's atoms and volume at 0 K. Springs kept the hot anions from pairing. So fast a quench leaves more disorder than a real glass has, and the composition may really crystallise or unmix.", "cell": "Number 3 of 6. One cell's values scatter about the glass's.", "atoms_in_the_cell": {"Hf": 28, "O": 66, "Zr": 5}, "structure": {"method": "A learned potential's quench, last relaxed in r²SCAN+rVV10 by our DFT code.", "cubic_cell_side_angstrom": 10.747, "positions_angstrom": {"Hf": [[9.75, 5.07, 2.5], [2.09, 9.76, 7.94], [7.11, 9.98, 5.68], [8.59, 5.44, 5.63], [4.13, 3.72, 3.93], [6.78, 4.13, 2.27], [5.26, 4.34, 9.42], [1.44, 1.23, 5.72], [9.75, 10.54, 8.48], [4.86, 9.08, 2.47], [2.47, 10.04, 0.4], [10.02, 8.84, 5.66], [4.69, 1.75, 1.18], [8.15, 9.7, 0.49], [5.46, 7.02, 7.4], [10.73, 7.75, 0.25], [1.17, 4.92, 4.55], [6.4, 7.07, 4.28], [9.76, 3.37, 7.77], [2.33, 6.89, 2.24], [1.37, 2.23, 1.92], [0.04, 9.97, 2.89], [6.34, 2.4, 6.52], [0.39, 6.36, 7.5], [8.56, 5.76, 9.78], [2.85, 8.16, 5.48], [7.54, 1.91, 10.04], [6.08, 7.16, 0.31]], "O": [[5.6, 2.53, 2.89], [0.63, 3.91, 2.65], [0.38, 10.66, 6.89], [5.64, 0.95, 10.27], [3.96, 10.73, 1.89], [9.33, 10.48, 4.36], [8.07, 5.82, 3.59], [6.4, 2.93, 8.43], [2.87, 1.44, 0.31], [7.91, 7.71, 10.44], [8.52, 3.26, 2.72], [7.64, 10.5, 9.33], [6.78, 6.07, 6.12], [4.72, 7.3, 5.47], [2.95, 5.32, 3.4], [5.75, 7.21, 2.36], [3.46, 3.4, 9.18], [9.93, 4.29, 4.55], [0.53, 2.65, 0.26], [4.72, 3.23, 5.85], [0.5, 1.32, 3.75], [6.62, 5.89, 8.99], [3.59, 10.32, 9.27], [10.07, 6.79, 5.73], [8.63, 3.74, 9.72], [10.24, 6.89, 9.22], [4.4, 5.29, 7.77], [1.72, 8.59, 9.78], [8.23, 0.94, 0.87], [5.9, 0.52, 7.1], [7.22, 5.46, 0.82], [0.88, 9.0, 4.43], [9.17, 5.33, 7.67], [2.06, 5.82, 8.46], [9.89, 9.43, 10.12], [6.26, 8.86, 7.19], [0.99, 0.26, 1.47], [5.66, 5.0, 3.7], [2.73, 10.26, 6.01], [0.75, 8.33, 7.15], [2.03, 6.37, 5.74], [0.51, 6.39, 3.12], [6.03, 3.25, 0.41], [1.03, 0.25, 9.29], [5.14, 8.0, 9.36], [9.45, 8.89, 1.84], [6.22, 9.26, 0.9], [8.13, 3.43, 6.12], [5.9, 9.32, 4.16], [3.66, 8.23, 0.87], [0.69, 4.52, 6.55], [3.25, 2.85, 2.29], [1.26, 8.65, 1.68], [0.71, 3.63, 8.68], [8.74, 9.73, 6.97], [3.39, 8.09, 7.56], [1.72, 6.42, 0.4], [2.3, 3.23, 5.01], [3.29, 8.24, 3.49], [10.36, 2.13, 6.12], [2.25, 2.0, 7.36], [8.03, 8.21, 4.98], [7.39, 1.24, 5.11], [9.77, 6.01, 0.77], [9.07, 1.63, 8.55], [4.48, 5.77, 10.69]], "Zr": [[5.6, 10.11, 8.82], [1.75, 2.16, 9.52], [2.66, 4.11, 7.35], [9.18, 2.07, 4.5], [3.12, 7.04, 9.69]]}}, "density": {"method": "The volume that VASP's r²SCAN+rVV10 gave after the learned potential's quench.", "known_error": "It was 4% from the measured density (root mean square) in 45 oxide glasses and dense films.", "g_per_cm3": 8.71}, "thermal_conductivity": {"method": "Calculated by the harmonic theory of Allen and Feldman, in r²SCAN+rVV10 without spin, by our plane-wave PAW DFT code. That relaxed the cell's atoms again at its volume, to 0.003 eV/Å, and found its force constants by perturbation theory, at 500 eV and Γ. They were interpolated to 4×4×4 wavevectors, with the long-ranged forces of the Born charges. A mode's diffusivity sums its couplings to the others by the heat flux, and we gave that sum's delta function a Gaussian's standard deviation of 1.1 meV, which is four spacings of the lower half of the modes. The modes have Bose–Einstein statistics, and the structure is frozen at every temperature. Anharmonicity, the long free paths of sound waves, any electrons' heat and a film's interfaces are left out.", "known_error": "It usually reads low, and it failed its check on films. For about 55 bulk oxide glasses at room temperature, it gave a median 0.8 of the measured value, and 0.65 to 1.1 for eight in ten. About a quarter of those were measured as diffusivities, which we multiplied by our own heat capacities. For 19 oxide and nitride films the median was 0.8 too, but that range was 0.5 to 1.6, and it predicted the changes between one laboratory's films no better than assuming none. In–Zn and In–Ga–Zn oxides read 0.45 to 0.75, and no oxide of Hf or Zr could be checked. Other temperatures are nearly unchecked, and the cold values can be much lower still, as Si₃N₄'s was at 100 K.", "cautions": ["Some of these results are doubtful; see the notes after them."], "at_300_k_w_per_m_k": 0.874, "along_x_y_and_z_at_300_k_w_per_m_k": [0.842, 0.903, 0.879], "by_temperature_w_per_m_k": {"100 K": 0.439, "150 K": 0.6, "200 K": 0.721, "250 K": 0.81, "300 K": 0.874, "400 K": 0.955, "500 K": 1.0, "600 K": 1.03}, "notes_on_the_results": {"cautions": ["In this cell, some interpolated modes away from Γ are imaginary, and are left out."]}}, "dielectric_response": {"method": "Perturbation theory in r²SCAN+rVV10 by our DFT code, on a shifted 2×2×2 mesh, with the ions' part from the harmonic modes at Γ. One soft mode can dominate that part in a cell.", "known_error": "These weren't themselves checked against measurements. In 356 oxide cells both constants were a median 2% above those of a method in VASP, whose static constant erred by about 25% against measured oxides. That one was 1.6 to 1.8 times too high for five of nine films with much La or Zr, and only 0.4 to 0.6 of the four highest measured constants, those of Nb₂O₅, SrTa₂O₆, LaLuO₃ and a bismuth borate.", "electronic_dielectric_constant": 4.38, "static_dielectric_constant": 24.6, "mean_born_charges_e": {"Hf": 4.96, "O": -2.49, "Zr": 5.11}}, "run_times": ["r²SCAN+rVV10 relaxation, perturbation theory with a field and Allen–Feldman sums in our DFT code (99 atoms): 983 s on 16 vCPUs (AMD EPYC)."]}